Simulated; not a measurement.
{"formula": "K2Mn(PO4)2", "space_group": "P-3", "property": "magnetocrystalline anisotropy and orbital moments", "method": {"name": "r²SCAN with spin–orbit coupling, in the projected form, by second variation", "program": "dft", "known_error": "On insulators with first-row d³ or high-spin d⁵ ions in our tests, it missed the measured anisotropy by up to 0.35 meV per magnetic atom. On eight of those in the DFT code, second variation missed by up to 0.13 meV, which was half of that crystal's measured value, and gave the wrong sign for one with a tiny anisotropy. r²SCAN has no unique form for spins that can tilt. On 60 random magnets with small cells, in the DFT code but with older PAW data and coarser k-meshes, the spin–orbit part in its multicollinear form, which we trust less, differed from the projected form's by a median of 21%, and had the other sign for 6. In the projected form, second variation came within 10% of self-consistent runs for 56 of the 58 of those that had both."}, "notes": ["These values belong to the calculated collinear order, which may well not be the real one, and another order would have others.", "The anisotropy is for 0 K, and includes the dipolar energy. We haven't tested the orbital moments against measurements.", "The remaining notes are on the crystal's structure and ground state.", "In our tests on oxides, the gap in r²SCAN with a U missed measured ones by 0.5 eV on average, and was about as often too wide as too narrow.", "r²SCAN+U can choose the wrong magnetic order, or give one to a crystal that really has none."], "caution": "Some of these results are doubtful; see the notes after them.", "values": {"anisotropy_constant_MJ_per_m3": 0.047, "anisotropy_energy_meV_per_magnetic_atom": 0.053, "easy_axis": "c", "direction_is_clear_of_the_known_error": false, "spin_magnetisation_T": 0.19, "orbital_moments_μB": {"spins along c": {"Mn": -0.017}, "spins along a": {"Mn": -0.016}}}, "structure": {"cell": {"a": 4.851, "c": 8.962}, "sites": [["K", "2d", "1/3", "2/3", 0.3551], ["Mn", "1a", 0, 0, 0], ["P", "2d", "1/3", "2/3", 0.8234], ["O", "2d", "1/3", "2/3", 0.6537], ["O", "6g", 0.0575, 0.3419, 0.8768]], "relaxed_in": "r²SCAN+U (U = 1.7 eV on Mn)", "starting_structure": "a calculated one from the Open Quantum Materials Database"}, "ground_state": {"method": "r²SCAN+U", "program": "dft", "energy_above_hull_meV_per_atom": 0, "magnetic_order": "ferromagnetic", "kind_of_order_is_decided_in_this_method": false}, "notes_on_the_results": {"notes": ["Spin–orbit coupling is added to the collinear state by second variation. In r²SCAN the spin moments within atomic spheres are Mn 2.50 μB. This calculation leaves out the U, so its moments and gap differ from the ground state's. Without spin–orbit coupling, and on a rough k-mesh, the gap is about 2.5 eV.", "The easy axis comes out as c. Spins at right angles to it, along a, cost 0.053 meV per magnetic atom more, so K = 0.047 MJ/m³. In our tests on insulators semilocal functionals have missed by as much as this K, so which direction is easiest is in some doubt.", "In meV per magnetic atom, the energy along a less that along c is made of +0.070 from spin–orbit coupling in second variation and −0.017 from the dipolar fields between the atoms (without a sample's shape). Half the change in each element's spin–orbit energy is K +0.000, Mn +0.062, P +0.001, O +0.007. That splits what two elements cause together equally between them, and would add up to the first part if second order were exact.", "Orbital moments are means over a site's atoms, projected on orthogonalised (Löwdin) atomic orbitals, in second variation, and positive where parallel to the atom's spin.", "The anisotropy field 2|K|/M would be 0.61 T and the hardness 1.27, but no field, magnetic hardness or energy product is given as a value where μ₀M is under 0.2 T.", "The dipolar part is summed over the spin density of the run without spin–orbit coupling. It leaves out each atom's field on itself, taking an atom to be all the points that lie nearest to it.", "In its projected form, r²SCAN sees the spin density only along the direction that is being tested, so a tilt of the spins away from that direction has no exchange field.", "The finest k-mesh has 600 points, with a smearing of 0.05 eV. The directions are compared by their free energies at that smearing. The PAW data and the cutoff, of 594 eV, are the defaults of the DFT code.", "The remaining notes are on the crystal's structure and ground state.", "The magnetic order is undecided, since the lowest states are too close to rank with confidence."]}, "run_times": {"this_property": ["r²SCAN single point (13 atoms, 75 k-points, spin-polarised): 10 s on 4 vCPUs (Intel Xeon).", "NumPy and SciPy, dipolar sum over the spin density: 9 s on 4 vCPUs (Intel Xeon).", "r²SCAN single point with force-theorem magnetic anisotropy, continued from the converged state (13 atoms, 75 k-points, 600-point k-mesh for the non-self-consistent bands, spin-polarised): 92 s on 4 vCPUs (Intel Xeon).", "Together these used 7.4 vCPU-minutes."]}}